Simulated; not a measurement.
{"formula": "C18H32MnN2O8P2", "space_group": "P-1", "property": "effective masses", "method": {"name": "r²SCAN+rVV10 without spin–orbit coupling or phonons, as the bare bands' conductivity masses, averaged over each edge's carriers at 300 K", "program": "The DFT code and BoltzTraP2 26.3.1", "known_error": "We have no test on magnets or on bands as narrow as its electrons' and holes', whose masses depend strongly on the functional, and whose real carriers often hop as small polarons."}, "notes": ["A carrier's mass is the harmonic mean over directions.", "The distance to the next band is the least at one k-point, among the states within 0.1 eV of the edge.", "A density-of-states mass is that of one band with both spins which would hold as many carriers.", "The moments are held in their order, which a real crystal may have lost at 300 K. Another order, even of nearly the same energy, can halve or double a heavy mass.", "Values are capped at 50 mₑ. A heavier mass is only rough, and the interpolation's noise can make it far too light.", "Coordinates of k are in the reciprocal axes of the conventional cell.", "The remaining notes are on the crystal's structure and ground state.", "Without a U, the gap in r²SCAN+rVV10 of a compound with moments on an open d shell can be several times too narrow.", "r²SCAN+rVV10 can choose the wrong magnetic order, or give one to a crystal that really has none."], "caution": "Some of these results are doubtful; see the notes after them.", "structure": {"cell": {"a": 6.561, "b": 8.665, "c": 10.166, "alpha": 78.41, "beta": 84.64, "gamma": 80.74}, "sites": [["N", "2i", 0.1971, 0.9823, 0.8096], ["H", "2i", 0.0271, 0.0884, 0.2838], ["H", "2i", 0.0227, 0.5227, 0.8123], ["H", "2i", 0.032, 0.5389, 0.636], ["H", "2i", 0.0251, 0.2871, 0.0374], ["H", "2i", 0.0766, 0.349, 0.7416], ["H", "2i", 0.1712, 0.9213, 0.4972], ["H", "2i", 0.1885, 0.7221, 0.3866], ["H", "2i", 0.2587, 0.2479, -0.0084], ["H", "2i", 0.2699, 0.5279, 0.4763], ["H", "2i", 0.3184, 0.5113, 0.9571], ["H", "2i", 0.3126, 0.2975, 0.3676], ["H", "2i", 0.3453, 0.3167, 0.191], ["H", "2i", 0.3373, 0.9379, 0.32], ["H", "2i", 0.4465, 0.0466, 0.8857], ["H", "2i", 0.4527, 0.6357, 0.3747], ["H", "2i", 0.5337, 0.3715, 0.2802], ["Mn", "1a", 0, 0, 0], ["C", "2i", 0.0152, 0.5327, 0.2679], ["C", "2i", 0.1256, 0.9476, 0.7015], ["C", "2i", 0.2385, 0.9533, 0.5792], ["C", "2i", 0.2475, 0.5397, 0.2642], ["C", "2i", 0.2932, 0.6115, 0.3821], ["C", "2i", 0.3681, 0.3718, 0.2751], ["C", "2i", 0.3879, 0.021, 0.7974], ["C", "2i", 0.4371, 0.9966, 0.5644], ["C", "2i", 0.4891, 0.9703, 0.3213], ["P", "2i", 0.3278, 0.6655, 0.1075], ["O", "2i", 0.1407, 0.2002, 0.0419], ["O", "2i", 0.2296, 0.8354, 0.1074], ["O", "2i", 0.2325, 0.6062, 0.9908], ["O", "2i", 0.4377, 0.3612, 0.9116]], "relaxed_in": "r²SCAN+rVV10", "starting_structure": "a measured one from the Crystallography Open Database"}, "values": {"electron_mass_mₑ": 7.8, "electron_masses_by_direction_mₑ": {"at 2° from [10−1]": 2.8, "at 23° from [101]": 40, "at 4° from the normal to the ac plane": "over 50"}, "electron_density_of_states_mass_mₑ": 8.3, "effective_density_of_conduction_states_at_300_K_per_cm3": 6e+20, "conduction_bottom_at": "zone-boundary point k = (0.5, 0, 0)", "distance_to_the_next_conduction_band_of_its_spin_eV": 1.09, "distance_to_the_conduction_bottom_of_the_other_spin_eV": 0.02, "hole_mass_mₑ": 41, "hole_masses_by_direction_mₑ": {"at 23° from [1−1−1]": 21, "at 16° from [01−1]": 49, "at 20° from [111]": "over 50"}, "hole_density_of_states_mass_mₑ": 9.4, "effective_density_of_valence_states_at_300_K_per_cm3": 7.2e+20, "valence_top_at": "zone-boundary point k = (0.5, 0.5, 0)", "distance_to_the_next_valence_band_of_its_spin_eV": 0.33, "distance_to_the_valence_top_of_the_other_spin_eV": 2.48}, "ground_state": {"method": "r²SCAN+rVV10", "program": "dft", "energy_above_hull_meV_per_atom": 115, "magnetic_order": "ferromagnetic", "kind_of_order_is_decided_in_this_method": false}, "notes_on_the_results": {"notes": ["Electrons, whose edge lies at the zone-boundary point k = (0.5, 0, 0): 2.79 mₑ at 2° from [10−1], 39.7 at 23° from [101] and 250 at 4° from the normal to the ac plane, with a harmonic mean of 7.75. Their density-of-states mass, that of one band with both spins which would hold as many carriers as all their valleys do, is 8.27 mₑ. At the edge's own wavevector, the next band of its spin lies 1.21 eV higher. Among the states within 0.1 eV of the edge, that vertical distance falls to about 1.09 eV. The other spin's edge lies about 0.02 eV higher.", "Holes, whose edge lies at the zone-boundary point k = (0.5, 0.5, 0): 20.6 mₑ at 23° from [1−1−1], 48.6 at 16° from [01−1] and 300 at 20° from [111], with a harmonic mean of 41.5. Their density-of-states mass, that of one band with both spins which would hold as many carriers as all their valleys do, is 9.40 mₑ. At the edge's own wavevector, the next band of its spin lies 0.36 eV lower. Among the states within 0.1 eV of the edge, that vertical distance falls to about 0.33 eV. The other spin's edge lies about 2.48 eV lower.", "HSE06 puts the valence top at zone-boundary point k = (0, 0, 0.5), so the holes' masses may differ from these.", "The gap of these bands, 0.79 eV, is well under HSE06's, 2.38, so their edges may be other states than the real ones, or have other shapes.", "The remaining notes are on the crystal's structure and ground state.", "Its volume ends 7% smaller than in the measured structure from which it began. The calculation leaves out thermal and zero-point expansion.", "The magnetic order is undecided, since the lowest states are too close to rank with confidence."]}, "run_times": {"this_property": ["r²SCAN+rVV10 single point with band energies, 6 runs (63 atoms, 80 k-points, spin-polarised): from 36 s (bands at 2 k-points) to 2.1 min (bands at 303 k-points) on 16 vCPUs (AMD EPYC), summing to 8.9 min.", "BoltzTraP2, band interpolation and Boltzmann transport (63 atoms, 4 bands, 499 irreducible k-points): 5 s on 4 vCPUs (Intel Xeon).", "Together these used 2.4 vCPU-hours."]}}